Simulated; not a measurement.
{"formula": "C10H21ClCuN3Si", "space_group": "P-1", "property": "refractive index and optical absorption", "method": {"name": "r²SCAN+rVV10 by independent particles, moved to HSE06's gap, without excitons, local fields, phonons or spin–orbit coupling", "program": "dft", "known_error": "In our tests on three crystals of molecules or rare-gas atoms the refractive index was 6 to 9% too high, partly because their relaxed cells are denser than the measured ones."}, "notes": ["Local fields, which are strong in a molecule or a molecular ion, would lower the index most along its bonds, and can halve the birefringence.", "The onsets rest on HSE06's gap, which is too narrow in such crystals, and leave out excitons, which lower a real edge and so take back much of that error, or reverse it. In our two tests, that gap lay 0.3 and 0.4 eV above the measured edge of absorption.", "Coordinates of k are in the reciprocal axes of the conventional cell.", "The remaining notes are on the crystal's structure and ground state.", "r²SCAN binds monovalent Cu in halides too weakly against divalent Cu and the metal, by 0.3 to 0.5 eV for each Cu atom in our tests against measurement. So it makes the real CuCl, CuBr and CuI unstable, and halides with less Cu too stable.", "r²SCAN+rVV10 puts Cu's and Ag's filled d levels too high, so such a compound's gap is typically 0.6 to 1.1 eV too narrow, and can close."], "structure": {"cell": {"a": 7.592, "b": 9.474, "c": 10.372, "alpha": 110.89, "beta": 96.8, "gamma": 106.54}, "sites": [["N", "2i", 0.0431, 0.3077, 0.1387], ["N", "2i", 0.1601, 0.543, 0.8423], ["N", "2i", 0.1587, 0.5852, 0.278], ["H", "2i", 0.0291, 0.1908, 0.4009], ["H", "2i", 0.0233, 0.8934, 0.0502], ["H", "2i", 0.1015, 0.4032, 0.4924], ["H", "2i", 0.138, 0.9406, 0.3327], ["H", "2i", 0.1521, 0.9251, 0.925], ["H", "2i", 0.182, 0.2895, 0.5739], ["H", "2i", 0.1884, 0.1954, 0.2295], ["H", "2i", 0.2084, 0.7466, 0.1117], ["H", "2i", 0.2668, 0.2356, 0.0883], ["H", "2i", 0.2708, 0.0383, 0.5125], ["H", "2i", 0.2853, 0.655, 0.6128], ["H", "2i", 0.3495, 0.5585, 0.1472], ["H", "2i", 0.3756, 0.9507, 0.3755], ["H", "2i", 0.3697, 0.7552, 0.8575], ["H", "2i", 0.3617, 0.8673, 0.6774], ["H", "2i", 0.3743, 0.9186, 0.1081], ["H", "2i", 0.3671, 0.4643, 0.3997], ["H", "2i", 0.4354, 0.6677, 0.9707], ["H", "2i", 0.4542, 0.6954, 0.3251], ["H", "2i", 0.48, 0.7612, 0.5644], ["H", "2i", 0.5134, 0.4352, 0.2798], ["Cu", "2i", 0.1967, 0.3525, 0.8246], ["Si", "2i", 0.1641, 0.7458, 0.4358], ["C", "2i", 0.0089, 0.4474, 0.1909], ["C", "2i", 0.0612, 0.2898, 0.5057], ["C", "2i", 0.0977, 0.8404, 0.9728], ["C", "2i", 0.2203, 0.2863, 0.1851], ["C", "2i", 0.2442, 0.9366, 0.4108], ["C", "2i", 0.257, 0.8059, 0.0425], ["C", "2i", 0.3187, 0.6951, 0.926], ["C", "2i", 0.3448, 0.5788, 0.2576], ["C", "2i", 0.3411, 0.7568, 0.5846], ["C", "2i", 0.3745, 0.4424, 0.2901], ["Cl", "2i", 0.2514, 0.1419, 0.8016]], "relaxed_in": "r²SCAN+rVV10", "starting_structure": "a measured one from the Crystallography Open Database"}, "values": {"refractive_index_at_long_wavelengths": 1.67, "electronic_permittivity": 2.79, "refractive_index_at_589_nm": 1.69, "refractive_index_at_589_nm_by_polarisation": {"at 17° from c": 1.64, "at 60° from a": 1.7, "at 36° from b": 1.74}, "birefringence_at_long_wavelengths": 0.092, "birefringence_at_589_nm": 0.101, "abbe_number": 43, "onset_of_direct_absorption_at_1_per_μm_eV": 5.11, "onset_above_band_gap_eV": 0.07, "onset_of_direct_absorption_at_10_per_μm_eV": 5.48, "direct_absorption_at_589_nm_per_μm": 0, "efficiency_of_an_ideal_solar_cell_0.5_μm_thick_by_direct_absorption_percent": 0.0}, "ground_state": {"method": "r²SCAN+rVV10", "program": "dft", "energy_above_hull_meV_per_atom": 157, "magnetic_order": "none"}, "notes_on_the_results": {"notes": ["Every transition is moved up by 1.32 eV, which makes the least direct gap 5.11 eV, as in HSE06. The band gap in HSE06 is 5.04 eV, and without phonons nothing is absorbed between the two.", "The transition across r²SCAN+rVV10's least direct gap, at the zone-boundary point k = (0.5, 0, 0), is weak: its Kane energy 2|p|²/m is 0.39 eV, as a mean over polarisations. The first transition at that point whose mean Kane energy is 1 eV or more lies 1.77 eV higher.", "Some polarisation reaches 1 per μm at 5.11 eV, and at 5.53 eV all of them do, a spread of 0.42 eV. The first polarisation lies at 16° from a and the last at 37° from c, 75° apart.", "Up to 12 eV, the mean ε₂, smoothed by 0.1 eV, has peaks of 1.1 at 5.6 eV and 1.9 at 6.8 eV.", "The remaining notes are on the crystal's structure and ground state.", "Its volume ends 7% smaller than in the measured structure from which it began. The calculation leaves out thermal and zero-point expansion."]}, "run_times": {"this_property": ["HSE06 single point with band energies (74 atoms, 12 k-points, bands at 6 k-points): 33 s on 32 vCPUs (Intel Xeon).", "r²SCAN+rVV10 single point with independent-particle optics (74 atoms, 36 k-points, 272 bands, k·p interpolation between the k-points): 54 s on 16 vCPUs (AMD EPYC).", "r²SCAN+rVV10 single point with independent-particle optics (74 atoms, 36 k-points, 1 k-point for the optics, 107 empty bands): 55 s on 16 vCPUs (Intel Xeon).", "Together these used 47 vCPU-minutes."]}}